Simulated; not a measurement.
{"formula": "C20H34N2NiO4P2S4", "space_group": "P-1", "property": "relaxed structure and formation energy", "method": {"name": "r²SCAN+rVV10", "program": "dft", "known_error": "On molecular and organic crystals with hydrogen in our tests, none with a Hubbard U, it put 14 formation energies 0.1 eV per atom below their measured enthalpies, and made volumes 5% too small, on average. Its competing phases and elements may have used any of our builds. Put on one zero, their energies agreed within 0.13 meV per atom in nine of ten, but about one magnetic run in fifty ended in another state."}, "notes": ["DFT took every step of the relaxation. No distortion of lower symmetry was looked for, except any that an order of spins or orbitals brings, so the crystal may be unstable against one.", "The hull is built from a list of measured and predicted phases of these elements, in the same method. Most of those were relaxed by a learned potential and then loosely by DFT, which in a few left the potential's cell as it was.", "In our tests the cohesive energies of 22 transition metals missed by 0.4 eV per atom on average, and a compound carries its elements' errors in proportion.", "The formation energy leaves out zero-point energy, which matters with so much hydrogen.", "The cohesive energy is relative to free atoms, and not to free molecules.", "An organic compound can lie far above the hull and still keep, since its bonds change only over high barriers.", "The groups are judged by their atoms' distances, and leave out bonds to metals.", "A label such as H1 counts that element's sites, in the structure's order.", "Our list of phases has no other structure of this formula, so none was compared.", "Without a U, the gap in r²SCAN+rVV10 of a compound with moments on an open d shell can be several times too narrow.", "r²SCAN+rVV10 can choose the wrong magnetic order, or give one to a crystal that really has none."], "caution": "Some of these results are doubtful; see the notes after them.", "structure": {"cell": {"a": 8.26, "b": 9.006, "c": 9.567, "alpha": 85.92, "beta": 83.73, "gamma": 71.14}, "sites": [["N", "2i", 0.0719, 0.145, 0.1238], ["H", "2i", 0.0677, 0.4889, 0.7565], ["H", "2i", 0.1357, 0.6621, 0.9172], ["H", "2i", 0.1041, 0.5422, 0.4205], ["H", "2i", 0.1063, 0.8915, 0.6264], ["H", "2i", 0.1585, 0.9496, 0.4512], ["H", "2i", 0.3212, 0.457, 0.3585], ["H", "2i", 0.2207, 0.3272, 0.9173], ["H", "2i", 0.2879, 0.9673, 0.177], ["H", "2i", 0.3109, 0.6653, 0.4944], ["H", "2i", 0.2355, 0.3684, 0.5049], ["H", "2i", 0.3735, 0.123, 0.3404], ["H", "2i", 0.405, 0.7108, 0.6371], ["H", "2i", 0.4606, 0.7701, 0.462], ["H", "2i", 0.413, 0.1743, 0.95], ["H", "2i", 0.3932, 0.4626, 0.7522], ["H", "2i", 0.4154, 0.6878, 0.2085], ["H", "2i", 0.459, 0.437, 0.9248], ["Ni", "1a", 0, 0, 0], ["C", "2i", 0.0242, 0.7051, 0.8578], ["C", "2i", 0.0138, 0.3905, 0.2321], ["C", "2i", 0.1585, 0.3318, 0.3069], ["C", "2i", 0.2107, 0.9049, 0.5512], ["C", "2i", 0.212, 0.0884, 0.1946], ["C", "2i", 0.2057, 0.4308, 0.4039], ["C", "2i", 0.2595, 0.1763, 0.2855], ["C", "2i", 0.3565, 0.7533, 0.5352], ["C", "2i", 0.3512, 0.2649, 0.8731], ["C", "2i", 0.4532, 0.3755, 0.8322], ["P", "2i", 0.2253, 0.076, 0.7566], ["O", "2i", 0.2734, 0.0251, 0.5976], ["O", "2i", 0.3409, 0.1892, 0.7472], ["S", "2i", 0.0233, 0.8076, 0.2017], ["S", "2i", 0.2999, 0.8967, 0.8943]], "relaxed_in": "r²SCAN+rVV10", "before_relaxation": {"source": "a measured one from the Crystallography Open Database", "space_group": "P-1", "cell": {"a": 8.459, "b": 9.132, "c": 9.903, "alpha": 84.78, "beta": 84.14, "gamma": 75.28}, "sites": [["N", "2i", 0.0781, 0.1442, 0.12], ["H", "2i", 0.0224, 0.5164, 0.7782], ["H", "2i", 0.0925, 0.6703, 0.9206], ["H", "2i", 0.1238, 0.4526, 0.4605], ["H", "2i", 0.1317, 0.8844, 0.6389], ["H", "2i", 0.1459, 0.9571, 0.4918], ["H", "2i", 0.2399, 0.5086, 0.3475], ["H", "2i", 0.2556, 0.318, 0.9016], ["H", "2i", 0.2691, 0.9885, 0.1867], ["H", "2i", 0.2804, 0.7086, 0.4985], ["H", "2i", 0.3065, 0.3647, 0.4407], ["H", "2i", 0.3481, 0.1336, 0.3314], ["H", "2i", 0.3895, 0.7363, 0.6056], ["H", "2i", 0.4033, 0.8087, 0.4584], ["H", "2i", 0.4121, 0.1966, 0.94], ["H", "2i", 0.4142, 0.4433, 0.7546], ["H", "2i", 0.4294, 0.6779, 0.2063], ["H", "2i", 0.4701, 0.4308, 0.9005], ["Ni", "1a", 0, 0, 0], ["C", "2i", 0.002, 0.7117, 0.8676], ["C", "2i", 0.0392, 0.3814, 0.2172], ["C", "2i", 0.1707, 0.3253, 0.2973], ["C", "2i", 0.2052, 0.9129, 0.5682], ["C", "2i", 0.2077, 0.0906, 0.1947], ["C", "2i", 0.2151, 0.4208, 0.3959], ["C", "2i", 0.2551, 0.177, 0.2814], ["C", "2i", 0.329, 0.781, 0.529], ["C", "2i", 0.3629, 0.2648, 0.8695], ["C", "2i", 0.4632, 0.3755, 0.8255], ["P", "2i", 0.2326, 0.0739, 0.7663], ["O", "2i", 0.2796, 0.0227, 0.6155], ["O", "2i", 0.3529, 0.1823, 0.7553], ["S", "2i", 0.0003, 0.8144, 0.2015], ["S", "2i", 0.2878, 0.9028, 0.9048]]}}, "values": {"formation_energy_eV_per_atom": -0.284, "energy_above_hull_meV_per_atom": 137, "cohesive_energy_eV_per_atom": 4.45, "band_gap_eV": 2.07, "gap_is_direct": false, "least_direct_gap_eV": 2.63, "density_g_per_cm3": 1.53, "volume_Å3_per_atom": 9.98, "magnetic_order": "ferromagnetic", "kind_of_order_is_decided_in_this_method": false, "net_moment_μB_per_formula_unit": 2.0, "covalent_groups_of_non_metals_per_formula_unit": {"C6H7N": 2, "C4H10O2PS2": 2}, "dimensions_of_bonding": 0, "is_polar": false, "nearest_neighbours_Å": {"H–C": 1.08, "N–C": 1.34, "C–C": 1.38, "C–O": 1.45, "P–O": 1.59, "P–S": 1.99, "N–Ni": 2.08}, "neighbours": {"N": "2 C at 1.34 Å (118° apart) and 1 Ni at 2.08 Å", "H1, H2, H3, H4, H5, H6, H7, H8, H9, H10, H11, H12, H13, H14, H15, H16 and H17": "1 C at 1.08 to 1.09 Å", "Ni": "2 N at 2.08 Å (180° apart) and 4 S (2 at 2.47 and 2 at 2.48 Å) [NiN₂S₄ octahedron, angles 82 to 98°]", "C1 and C5": "1 H at 1.08 Å, 1 N at 1.34 Å and 1 C at 1.38 to 1.39 Å (N–C–C 123°)", "C2 and C7": "1 H at 1.08 Å and 2 C at 1.38 to 1.39 Å (C–C–C 120°)", "C3": "3 C (2 at 1.39 and 1 at 1.49 Å)", "C4 and C9": "2 H at 1.09 Å (108° apart), 1 O at 1.45 to 1.46 Å and 1 C at 1.50 to 1.51 Å (O–C–C 108 to 110°)", "C6, C8 and C10": "3 H at 1.09 Å and 1 C at 1.49 to 1.51 Å", "P": "2 O at 1.59 and 1.60 Å (95° apart) and 2 S at 1.99 Å", "O1 and O2": "1 C at 1.45 to 1.46 Å and 1 P at 1.59 to 1.60 Å (C–O–P 118 to 119°)", "S1 and S2": "1 P at 1.99 Å and 1 Ni at 2.47 to 2.48 Å (P–S–Ni 84°)"}, "lowest_mixture_of_other_formulas": [{"formula": "CH4", "space_group": "I-43m", "share_of_atoms": 0.485, "formation_energy_eV_per_atom": -0.258, "structure_is_from": "the Materials Project"}, {"formula": "C", "share_of_atoms": 0.202}, {"formula": "(NH4)4P4O12", "space_group": "Cmce", "share_of_atoms": 0.179, "formation_energy_eV_per_atom": -1.334, "structure_is_from": "the Materials Project"}, {"formula": "(NH4)2P2S6", "space_group": "I222", "share_of_atoms": 0.09, "formation_energy_eV_per_atom": -0.406, "structure_is_from": "our own calculations"}, {"formula": "NiS2", "space_group": "Pa-3", "share_of_atoms": 0.045, "formation_energy_eV_per_atom": -0.46, "structure_is_from": "the Materials Project"}], "energy_above_that_mixture_meV_per_atom": 137}, "measured": ["Measured at 296 K: a = 8.459 Å, b = 9.132 Å, c = 9.903 Å, α = 84.78°, β = 84.14° and γ = 75.28° (Song et al., Acta Crystallographica C, 1995; COD 2004160). The relaxed volume is 8.9% smaller. In the measured cell, the relaxed fractional coordinates put the farthest atom 0.86 Å from its measured place."], "notes_on_the_results": {"notes": ["Another state ties with parallel spins, which are shown by convention.", "Its volume ends 9% smaller than in the measured structure from which it began. The calculation leaves out thermal and zero-point expansion.", "Through its 2 N and 4 S, Ni shares edges with 2 P. Through its 2 O and 2 S, P shares an edge with 1 Ni. That count leaves out C.", "The strongest bonds, judged by their lengths, form separate NiC₂₀P₂O₄N₂H₃₄S₄ groups, and the shortest contact between those is H–H at 2.18 Å. Between atoms other than H it is C–O at 3.19 Å.", "Started from a learned potential's guess instead, DFT ends with 52 of the 67 atoms over 0.15 Å from the places that are given, by up to 1.66 Å for H, in a cell that is strained by up to 10%. That is 18 meV higher for all 67 atoms together, though on another k-mesh.", "The formation energy is relative to N₂ molecules, H₂ molecules, ferromagnetic fcc Ni, graphite, black P (measured enthalpies usually start from red P or else from white P, which lies higher), O₂ molecules and orthorhombic S₈.", "The magnetic order is undecided, since the lowest states are too close to rank with confidence. The spins lie 8.3 Å or more apart and hardly couple, so they would be paramagnetic at all but the lowest temperatures.", "The gap depends on the order: in r²SCAN+rVV10 and on the same k-points, another state, with opposed spins and no net moment, has a gap that is 0.08 eV wider.", "The band gap runs from the top of the valence bands at the zone-boundary point k = (0.5, 0.5, 0.5) in the majority spin to the bottom of the conduction bands at the zone-boundary point k = (0, 0, 0.5) in the other. The least direct gap within one spin lies at the zone-boundary point k = (0.5, 0.5, 0.5). Here k is in the reciprocal axes of the conventional cell."]}, "run_times": {"relaxation_and_ground_state": ["The learned potential PET-OMat, first guess at the structure, which DFT may not use (67 atoms): 44 s on 4 vCPUs (AMD EPYC).", "r²SCAN+rVV10 single point, 40 runs: from 6 s (67 atoms, 12 k-points, light settings) to 67 s (67 atoms, 64 k-points, spin-polarised) on 16 vCPUs, summing to 13 min.", "r²SCAN+rVV10 relaxation, 16 runs: from 10 s (67 atoms, 12 k-points, spin-polarised, 2 steps) to 2.3 min (67 atoms, 12 k-points, spin-polarised, 14 steps) on 16 vCPUs, summing to 16 min.", "r²SCAN+rVV10 single point with band energies, 3 runs (67 atoms, 64 k-points, spin-polarised): from 74 s (bands at 94 k-points) to 1.8 min (bands at 67 k-points) on 16 vCPUs, summing to 4.5 min.", "Together these used 9.0 vCPU-hours."]}}